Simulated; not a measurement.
{"formula": "C16H10O2S", "space_group": "P-1", "property": "effective masses", "method": {"name": "r²SCAN+rVV10 without spin–orbit coupling or phonons, as the bare bands' conductivity masses, averaged over each edge's carriers at 300 K", "program": "The DFT code and BoltzTraP2 26.3.1"}, "notes": ["A carrier's mass is the harmonic mean over directions.", "The distance to the next band is the least at one k-point, among the states within 0.1 eV of the edge.", "A density-of-states mass gives the effective density of states at 300 K, and can lie under the conductivity mass where a band isn't parabolic.", "Values are capped at 50 mₑ. A heavier mass is only rough, and the interpolation's noise can make it far too light.", "Coordinates of k are in the reciprocal axes of the conventional cell."], "caution": "The crystal's structure or ground state is in some doubt; see the notes after the results.", "structure": {"cell": {"a": 7.609, "b": 8.244, "c": 9.839, "alpha": 74.84, "beta": 91.44, "gamma": 86.02}, "sites": [["C", "2i", 0.0124, 0.3021, 0.1271], ["C", "2i", 0.0782, 0.2292, 0.9109], ["C", "2i", 0.1003, 0.7477, 0.1301], ["C", "2i", 0.1341, 0.2539, 0.0391], ["C", "2i", 0.1539, 0.3151, 0.5319], ["C", "2i", 0.1657, 0.6738, 0.9153], ["C", "2i", 0.1811, 0.16, 0.5027], ["C", "2i", 0.2229, 0.6976, 0.044], ["C", "2i", 0.2575, 0.4446, 0.4702], ["C", "2i", 0.3119, 0.1332, 0.4123], ["C", "2i", 0.3316, 0.9697, 0.3785], ["C", "2i", 0.3881, 0.4198, 0.3796], ["C", "2i", 0.4161, 0.9187, 0.7746], ["C", "2i", 0.4185, 0.2641, 0.35], ["C", "2i", 0.4423, 0.7675, 0.7429], ["C", "2i", 0.4777, 0.9437, 0.2792], ["H", "2i", 0.0544, 0.3241, 0.2263], ["H", "2i", 0.0525, 0.3353, 0.6022], ["H", "2i", 0.1015, 0.0576, 0.549], ["H", "2i", 0.1464, 0.767, 0.2295], ["H", "2i", 0.1755, 0.1952, 0.8423], ["H", "2i", 0.2735, 0.2378, 0.0696], ["H", "2i", 0.2384, 0.5671, 0.4913], ["H", "2i", 0.3134, 0.9397, 0.8436], ["H", "2i", 0.3616, 0.6782, 0.0764], ["H", "2i", 0.464, 0.525, 0.3327], ["O", "2i", 0.2359, 0.8572, 0.4246], ["O", "2i", 0.4982, 0.8075, 0.2504], ["S", "2i", 0.3162, 0.598, 0.8077]], "relaxed_in": "r²SCAN+rVV10", "starting_structure": "a measured one from the Crystallography Open Database"}, "values": {"electron_mass_mₑ": 37, "electron_masses_by_direction_mₑ": {"at 9° from the normal to the ac plane": 20, "at 10° from a": 50, "at 11° from the normal to the ab plane": "over 50"}, "electron_density_of_states_mass_mₑ": 15, "effective_density_of_conduction_states_at_300_K_per_cm3": 1.4e+21, "conduction_bottom_at": "near k = (0.18, −0.21, 0.29)", "distance_to_the_next_conduction_band_eV": 0.04, "hole_mass_mₑ": 6.4, "hole_masses_by_direction_mₑ": {"along [01−1]": 2.7, "at 11° from [011]": 11, "at 2° from the normal to the bc plane": "over 50"}, "hole_density_of_states_mass_mₑ": 7.8, "effective_density_of_valence_states_at_300_K_per_cm3": 5.5e+20, "valence_top_at": "zone-boundary point k = (0, 0, 0.5)", "distance_to_the_next_valence_band_eV": 0.05}, "ground_state": {"method": "r²SCAN+rVV10", "program": "dft", "energy_above_hull_meV_per_atom": 233, "magnetic_order": "none"}, "notes_on_the_results": {"notes": ["The conduction band comes within 0.02 eV of its bottom at the zone-boundary point k = (0, 0, 0.5) too.", "Electrons, whose edge lies at a point near k = (0.18, −0.21, 0.29): 20.1 mₑ at 9° from the normal to the ac plane, 49.9 at 10° from a and 84 at 11° from the normal to the ab plane, with a harmonic mean of 36.6. Their band comes within 0.02 eV of that edge at the zone-boundary point k = (0, 0, 0.5), where the gap counts as direct. Their density-of-states mass, with all bands and valleys, is 14.7 mₑ. At the edge's own wavevector, the next band lies 0.20 eV higher. Among the states within 0.1 eV of the edge, that vertical distance falls to about 0.04 eV.", "Holes, whose edge lies at the zone-boundary point k = (0, 0, 0.5): 2.73 mₑ along [01−1], 10.6 at 11° from [011] and 92 at 2° from the normal to the bc plane, with a harmonic mean of 6.36. Their density-of-states mass, with all bands and valleys, is 7.82 mₑ. At the edge's own wavevector, the next band lies 0.17 eV lower. Among the states within 0.1 eV of the edge, that vertical distance falls to about 0.05 eV.", "The remaining notes are on the crystal's structure and ground state.", "Its volume ends 7% smaller than in the measured structure from which it began. The calculation leaves out thermal and zero-point expansion.", "In our tests on crystals of molecules, so narrow a gap in r²SCAN+rVV10 was typically 25 to 40% narrower than HSE06's, which may itself be too narrow."], "on_the_method": {"known_error": "We have no test on crystals of molecules or on bands as narrow as its electrons' and holes', whose masses depend strongly on the functional, and whose real carriers often hop as small polarons."}}, "run_times": {"this_property": ["r²SCAN+rVV10 single point with band energies, 6 runs (58 atoms, 18 k-points): from 9 s (bands at 1 k-point) to 47 s (bands at 320 k-points) on 16 vCPUs, summing to 2.9 min.", "BoltzTraP2, band interpolation and Boltzmann transport (58 atoms, 6 bands, 347 irreducible k-points): 4 s on 4 vCPUs (AMD EPYC).", "Together these used 46 vCPU-minutes."]}}